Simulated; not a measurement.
{"formula": "MgIn2S4", "space_group": "Imma", "property": "the elastic constants, and the bulk, shear and Young's moduli, in a hybrid", "method": {"name": "small strains in a hybrid, starting from the crystal as relaxed in r²SCAN0", "program": "dft", "run_in": "r²SCAN0", "as_run": ["The DFT code strained the relaxed crystal in r²SCAN0. Its stresses are corrected for a coarse k-mesh by runs of r²SCAN."], "by_quantity": ["elastic constant C₁₁, elastic constant C₁₂, elastic constant C₁₃, elastic constant C₃₃, elastic constant C₄₄, elastic constant C₆₆: r²SCAN0; in the model cell's axes, which needn't be the real crystal's"], "in_general": "The crystal is strained slightly along each independent direction, in the hybrid that relaxed it and its own magnetic order. Each cell's atoms are relaxed on a coarse k-mesh, and r²SCAN's change of stress on a fine one corrects for that, except in a magnetic or correlated insulator, or where a strain nearly closes r²SCAN's gap. The moduli are Hill's means at 0 K. The DFT code relaxes the crystal and each strained cell's atoms, and gives the stresses. Our own scripts combine them and fit the constants.", "caveats": ["The real crystal is a cubic spinel that is mostly inverse, with Mg and In mixed on the octahedral sites. This is an ordered model of the wholly inverse one, in Imma, whose a and b axes lie at 45° to the cube's."]}, "notes": ["The DFT code strained the relaxed crystal in r²SCAN0. Its stresses are corrected for a coarse k-mesh by runs of r²SCAN."], "values": {"bulk_modulus_in_GPa": 81, "shear_modulus_in_GPa": 32, "Young's_modulus_in_GPa": 84}, "structure": {"cell": {"a": 7.624, "b": 7.535, "c": 10.667}, "sites": [["Mg", "4a", 0, 0, 0], ["In", "4c", 0.25, 0.25, 0.25], ["In", "4e", 0, 0.25, 0.6152], ["S", "8h", 0, 0.0123, 0.2425], ["S", "8i", 0.2291, 0.25, 0.0085]], "relaxed_in": "r²SCAN0", "starting_structure": "a guess, made by putting its elements into the structure of NiFe2O4 from the Materials Project"}, "notes_on_the_results": {"notes": ["Elastic constants in GPa (atoms relaxed under strains of about 1%, x along a and y in the plane of a and b): C₁₁ = 138, C₁₂ = 40.5, C₁₃ = 69.1, C₂₂ = 127, C₂₃ = 68.1, C₃₃ = 104, C₄₄ = 45.0, C₅₅ = 47.4, C₆₆ = 17.7.", "A polycrystal, by Hill's mean: bulk modulus 80.5 GPa, shear modulus 31.5 GPa, Young's modulus 83.6 GPa, Poisson's ratio 0.33.", "Held at r²SCAN0's lattice and not its own, and with its atoms relaxed, r²SCAN gives a bulk modulus of 80.1 GPa and a shear modulus of 29.2 GPa."]}, "run_times": {"this_calculation": ["r²SCAN relaxation in a fixed cell for the elastic constants, 7 runs (14 atoms, 72 k-points, 4 steps): 8 to 15 s each on 16 vCPUs, summing to 82 s.", "r²SCAN0 relaxation in a fixed cell for the elastic constants, 6 runs (14 atoms, 16 k-points, 3 steps): 19 to 60 s each on 16 vCPUs, summing to 2.8 min.", "r²SCAN single point for the elastic constants, 12 runs (14 atoms): from 4 s (16 k-points) to 10 s (72 k-points) on 4 vCPUs (AMD EPYC), summing to 89 s.", "Together these used 72 vCPU-minutes."]}}